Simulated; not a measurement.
{"formula": "LaCuO2", "space_group": "R-3m", "property": "point defect", "of": {"defect": "N on O's site"}, "method": {"name": "HSE06 supercell at one k-point, with the atoms held where r²SCAN left them after a search in PBEsol, and corrected for its size", "program": "VASP 6.6.1, with our DFT code for the band gap and the permittivities, and pydefect 0.10.1 for the correction", "known_error": "Only two deep acceptors' levels were checked, which were 0.06 and 0.13 eV deeper than measured."}, "notes": ["Charges from +1 to −1 were calculated, in a supercell of 48 atoms whose images lie 9.8 Å apart. There, at one mean-value k-point, away from Γ, VASP relaxed seven defect structures with PBEsol, and then, with r²SCAN, the best at each charge that the defect held. A relaxation stops, often at its first step in the second functional, once it is predicted to gain under 4 meV more in the first or 8 meV in the second, and that gain is counted. One that runs out of steps may have up to 50 meV left. The size correction (after Kumagai and Oba) uses a static permittivity of 8.3 to 14.2 by axis.", "Each charge's spin was chosen in PBEsol, at a k-point that splits degenerate levels, so a higher one may be the true one. Only the nearest neighbours are listed, so longer bonds may be left out.", "The remaining notes are on the crystal's structure and ground state.", "r²SCAN binds monovalent Cu in oxides too weakly against divalent Cu and the metal, by about 0.1 eV for each Cu atom in our test against measurement. So it makes Cu₂O unstable against CuO and Cu, though the real one is stable.", "r²SCAN puts Cu's and Ag's filled d levels too high, so such a compound's gap is typically 0.8 to 1.5 eV too narrow, and can close."], "caution": "Some of these results are doubtful; see the notes after them.", "values": {"host_band_gap_eV": 3.87, "stable_charges": [1, 0, -1], "transition_levels": [{"charges": "+1/0", "above_valence_band_eV": 0.59, "below_conduction_band_eV": 3.28}, {"charges": "0/-1", "above_valence_band_eV": 1.52, "below_conduction_band_eV": 2.34}]}, "structure": {"cell": {"a": 3.853, "c": 16.889}, "sites": [["La", "3a", 0, 0, 0], ["Cu", "3b", 0, 0, 0.5], ["O", "6c", 0, 0, 0.3937]], "relaxed_in": "r²SCAN", "starting_structure": "a measured one from the Crystallography Open Database"}, "ground_state": {"method": "r²SCAN", "program": "our DFT code", "energy_above_hull_meV_per_atom": 19, "magnetic_order": "none"}, "notes_on_the_results": {"notes": ["VASP then ran HSE06 on four of the defect's structures and on the perfect cell, with the atoms held. Those are the states that were stable in r²SCAN or might become so, and the hybrid hasn't tested any other charge. The valence-band top is the perfect cell's highest level, moved by r²SCAN's step from its k-point to the true top, and the gap of 3.9 eV is HSE06's by our DFT code.", "As the Fermi level rises through the gap, the defect's charge goes from +1 to 0, then −1. (+1/0) lies 0.59 eV above the valence-band top and 3.28 eV below the conduction-band bottom. (0/−1) lies 1.52 eV above the valence-band top and 2.34 eV below the conduction-band bottom.", "Counting from the valence-band top, the study from r²SCAN's energies, in the same gap, has (+1/0) at 0.94 eV; (0/−1) at 1.70 eV.", "At a charge of −1, it has 1 Cu at 1.78 Å and 3 La at 2.40 Å, where O had 1 Cu at 1.79 Å and 3 La at 2.45 Å. At a charge of 0, with one unpaired electron and 83% of the atoms' spin on one N and one Cu, it has 1 Cu at 1.74 Å and 3 La at 2.47 to 2.56 Å, where O had 1 Cu at 1.79 Å and 3 La at 2.45 Å. At a charge of +1, with two unpaired electrons and 81% of the atoms' spin on one N and one Cu, it has 1 Cu at 1.72 Å and 3 La at 2.61 Å, where O had 1 Cu at 1.79 Å and 3 La at 2.45 Å.", "Much of the conduction-band bottom lies on La, whose 4f levels r²SCAN misplaces, so the defect's levels are less sure than usual.", "HSE06 often makes so wide a gap too narrow, by a few tenths of an eV or, in the widest, by over 2 eV, so levels may lie further from one edge or both than is given, and one just inside the true gap may be missed."]}, "run_times": {"this_property": ["Our DFT code, r²SCAN single point (4 atoms, 196 k-points): 6 s on 4 vCPUs (AMD EPYC).", "Our DFT code, HSE06 single point with band energies (4 atoms, 196 k-points, bands at 1 k-point): 17 s on 16 vCPUs (AMD EPYC).", "Our DFT code, r²SCAN single point with band energies (4 atoms, 256 k-points, bands at 4 k-points): 6 s on 4 vCPUs (AMD EPYC).", "Our DFT code, r²SCAN DFPT Γ-point phonons, permittivity and Born charges with their ground state (4 atoms, 196 k-points, further k-points of its own for the field's response): 22 s on 4 vCPUs (AMD EPYC).", "pydefect, finite-size charge corrections, 14 runs: 2 to 3 s each on 4 vCPUs (AMD EPYC), summing to 33 s.", "Its runs, timed or not, include those on the perfect crystal, and the semilocal search for the defect's structures."]}}